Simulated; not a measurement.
{"formula": "ZnInGaO4", "crystal": "ordered InGaZnO4", "space_group": "R3m", "property": "how much a point defect lowers the lattice thermal conductivity", "of": {"defect": "Al on Zn's site", "site": "3a (0, 0, -0.0004)", "charge": 1, "unpaired_electrons": 0, "guest's_distance_from_that_site_in_r²SCAN_Å": 0.02, "masses_amu": {"Al": 27.0, "Zn": 65.4}, "1e20_per_cm3_as_percent_of_the_atoms": 0.12}, "series": ["Defects on Zn's site in ordered InGaZnO4, at a charge of +1, as scatterers of heat", "Al on Zn's site in ordered InGaZnO4, at each charge, as a scatterer of heat", "Al on Zn's site in different crystals, at a charge of +1, as a scatterer of heat"], "method": {"programs": "VASP 6.6.1 for the forces, phono3py 4.13 for three-phonon scattering and the Boltzmann equation, FourPhonon 1.3 for four-phonon scattering, and our own scripts for the sum over the three lowest branches, isotope scattering (by Tamura's formula), relaxations, force constants and T-matrix", "steps": ["The defect's spin and starting structure were taken from a separate search of ours in VASP, among several structures. By that search's energies in r²SCAN, set against HSE06's band edges, this is its stable charge for Fermi levels from 0 to 3 eV above the valence-band top, in a gap of 3.03 eV.", "It was relaxed in r²SCAN in supercells of 63 and 175 sites, and from r²SCAN's structure in HSE06 and in PBEsol in 63, each at that method's own lattice constants, in a uniform background charge. Its distances and stretching constants are given for the large supercell in r²SCAN, and for the small one in the other two.", "In each of those, force constants were calculated for the guest and its first neighbours, and for any far-moved or spin-bearing atoms and their neighbours, by moves of ±0.02 Å, with symmetry used for equivalent atoms. In r²SCAN's small supercell that was done for the nearest 15 atoms, out to about the second neighbours, and every method takes the outer ones' part from there. HSE06 and PBEsol take the change from the small supercell to the large one from r²SCAN. Further out, to about 9 Å, the change in the force constants comes from the defect's strain and the pure crystal's third-order constants.", "Each phonon's rate of scattering is the T-matrix's, which holds to all orders for one defect in an endless crystal (after Mingo and others, 2010). It's averaged over the defect's orientations, multiplied by the concentration, and added to the phonon's other rates. A rate that is given for a frequency is a weighted mean over the phonons within about 12% of it, each scaled to it as the fourth power (or within about 20% and as the square, for the pure crystal's). So near a sharp resonance it can be far from the rate at that very frequency. Mass and bonds interfere, so their separate parts don't add up to the whole. A resonance here is a frequency at which one scattering channel's phase shift rises through an odd multiple of π/2, where that channel scatters as strongly as it can. It may be sharp or very broad, and is counted only if the shift goes on by at least 0.1π before it falls back. The shifts are found with the crystal's spectrum smoothed over about 0.2% of its highest frequency, so a resonance that needs a sharper feature of that spectrum, such as a flat band's edge, isn't counted. In 200 tests on coarser grids of frequencies and wavevectors, 96% gave the same result within 3%. In the others the lowest resonance moved by up to 60%, or was found on only one grid.", "The pure crystal was relaxed in each method, at 0 K and with no thermal expansion. HSE06's was relaxed in r²SCAN with the hybrid's change in the forces and stress added, as found in a supercell of 63 atoms.", "Its harmonic force constants come from moving each atom by ±0.02 Å, in r²SCAN in a supercell of 224 atoms. HSE06's and PBEsol's are those, plus the method's own difference from r²SCAN in 63 atoms. Each supercell has one k-point, away from Γ, and a cutoff of 420 eV. The dipoles' long-range part has VASP's Born charges in PBEsol, and the electronic permittivity in r²SCAN from our DFT code. It's multiplied by 1.07 in HSE06 and 0.89 in PBEsol, as fitted to their distant force constants.", "Its third- and fourth-order constants were fitted to the forces in small, randomly shaken supercells, in r²SCAN and in PBEsol. HSE06 has no fit of its own. It takes r²SCAN's, with the third order multiplied by 0.97, the ratio of the two methods' cubic forces in one shaken supercell.", "The conductivity is the lattice's alone, with three-phonon, four-phonon and natural isotope scattering, and is a mean over directions unless one is named. Relaxation times were summed over a mesh of 4,761 wavevectors, except in the three lowest branches, which our own script summed over 6,000 distinct ones that crowd towards Γ. There the three- and four-phonon rates are interpolated, with the three-phonon ones near Γ calculated on meshes two and four times as fine. For longer waves than were calculated, both are taken to fall as the square of the frequency. What the full solution of the Boltzmann equation adds to the relaxation times' result was taken from a mesh of 729 wavevectors, and the tunnelling between branches was added."], "known_error": "This method missed our pass mark against measurements at 300 K. For 11 impurities that give few free carriers, r²SCAN's added thermal resistivity is typically off by a factor of 1.6, either way, where the mark was 1.5. The worst three are off by 2.5 to 3, and the conductivity itself typically by 22%. Of 21 pairs of their samples that differ clearly, 15 are in the right order. A twelfth impurity gave no result. No oxide is in that check. It's much worse for dopants that give free carriers. For five in Si, 3C-SiC and GaN, the measured added resistivity is typically four times r²SCAN's, and can be far more, probably because the carriers' own scattering is left out. So these values aren't those of a crystal with that many free carriers. The change in the force constants is cut off beyond the nearest atoms, in every method alike. Against r²SCAN's own forces for a frozen sound wave, on ten dopants, that put the bonds' part of the scattering off by about 10% in the middle of the acoustic band, and by a typical factor of 1.5 (2.7 at worst) at the lowest frequencies tested, either way. Against published calculations of 12 defects, r²SCAN's added resistivity is within 40% for nine. For three shallow dopants it's about two to four times smaller than theirs, which we haven't explained."}, "results": {"r²SCAN": {"mean_conductivity_at_300_K_without_free_carriers_W_per_m_K": {"pure": 24.6, "1e17 per cm³": 24.6, "1e18 per cm³": 24.6, "1e19 per cm³": 24.4, "1e20 per cm³": 22.4, "1e21 per cm³": 15.3}, "defects_per_cm3_that_lower_it_by": {"a tenth": 1.1e+20, "half": "over 1e21"}, "with_1e20_defects_per_cm3": {"fall_at_300_K_percent": 9.2, "added_thermal_resistivity_at_300_K_m_K_per_kW": 4.1, "conductivity_at_300_K_with_part_of_the_scattering_W_per_m_K": {"the change of mass alone": 23.5, "the change of the bonds alone": 22.9}, "other_conductivities_W_per_m_K": {"across c, at 300 K": {"pure": 27.8, "with_defects": 25.0}, "along c, at 300 K": {"pure": 18.2, "with_defects": 17.2}, "at 200 K": {"pure": 43.5, "with_defects": 37.4}, "at 400 K": {"pure": 17.2, "with_defects": 16.1}, "at 600 K": {"pure": 10.6, "with_defects": 10.2}, "with boundaries that limit free paths to 20 nm, at 300 K": {"pure": 5.76, "with_defects": 5.24}, "with boundaries that limit free paths to 100 nm, at 300 K": {"pure": 10.4, "with_defects": 9.15}, "with boundaries that limit free paths to 1000 nm, at 300 K": {"pure": 17.0, "with_defects": 15.0}}, "below_which_half_of_the_heat_is_carried_by_relaxation_times_at_300_K": {"frequency_THz": {"pure": 1.7}, "free_path_nm": {"pure": 180}}, "mean_scattering_rates_of_phonons_at_300_K_per_ns": {"0.5 THz": {"by_the_defects": 0.012, "by_their_mass_alone": 0.0018, "by_their_bonds_alone": 0.01, "in_the_pure_crystal": 1.8}, "1 THz": {"by_the_defects": 0.21, "by_their_mass_alone": 0.03, "by_their_bonds_alone": 0.17, "in_the_pure_crystal": 8.0}, "1.5 THz": {"by_the_defects": 1.6, "by_their_mass_alone": 0.17, "by_their_bonds_alone": 1.3, "in_the_pure_crystal": 21}, "2 THz": {"by_the_defects": 3.7, "by_their_mass_alone": 0.59, "by_their_bonds_alone": 2.9, "in_the_pure_crystal": 37}, "3 THz": {"by_the_defects": 19, "by_their_mass_alone": 6.1, "by_their_bonds_alone": 17, "in_the_pure_crystal": 130}, "4 THz": {"by_the_defects": 36, "by_their_mass_alone": 18, "by_their_bonds_alone": 27, "in_the_pure_crystal": 170}}}, "lowest_resonance": {"frequency_THz": 4.4}, "the_guest's_neighbours": [{"to": "3 O", "distance_Å": 1.81, "stretching_constant_eV_per_Å2": 10.4}, {"to": "1 O", "distance_Å": 1.82, "stretching_constant_eV_per_Å2": 9.5}, {"to": "1 O", "distance_Å": 2.47, "stretching_constant_eV_per_Å2": -2.6}], "Zn's_neighbours_in_the_pure_crystal": [{"to": "1 O", "distance_Å": 1.97, "stretching_constant_eV_per_Å2": 5.5}, {"to": "3 O", "distance_Å": 2.0, "stretching_constant_eV_per_Å2": 4.9}, {"to": "1 O", "distance_Å": 2.52, "stretching_constant_eV_per_Å2": -0.7}], "principal_stiffnesses_against_moving_that_atom_alone_eV_per_Å2": {"Al": [18.9, 24.1, 24.1], "Zn in the pure crystal": [10.4, 10.4, 11.0]}}, "HSE06": {"mean_conductivity_at_300_K_without_free_carriers_W_per_m_K": {"pure": 25.5, "1e17 per cm³": 25.5, "1e18 per cm³": 25.5, "1e19 per cm³": 25.2, "1e20 per cm³": 23.2, "1e21 per cm³": 16.0}, "defects_per_cm3_that_lower_it_by": {"a tenth": 1.1e+20, "half": "over 1e21"}, "with_1e20_defects_per_cm3": {"fall_at_300_K_percent": 9.0, "added_thermal_resistivity_at_300_K_m_K_per_kW": 3.9, "conductivity_at_300_K_with_part_of_the_scattering_W_per_m_K": {"the change of mass alone": 24.4, "the change of the bonds alone": 23.8}, "other_conductivities_W_per_m_K": {"across c, at 300 K": {"pure": 28.7, "with_defects": 25.8}, "along c, at 300 K": {"pure": 19.1, "with_defects": 18.0}, "at 200 K": {"pure": 44.8, "with_defects": 38.6}, "at 400 K": {"pure": 17.8, "with_defects": 16.6}, "at 600 K": {"pure": 11.0, "with_defects": 10.5}, "with boundaries that limit free paths to 20 nm, at 300 K": {"pure": 5.88, "with_defects": 5.35}, "with boundaries that limit free paths to 100 nm, at 300 K": {"pure": 10.7, "with_defects": 9.4}, "with boundaries that limit free paths to 1000 nm, at 300 K": {"pure": 17.4, "with_defects": 15.4}}, "below_which_half_of_the_heat_is_carried_by_relaxation_times_at_300_K": {"frequency_THz": {"pure": 1.7}, "free_path_nm": {"pure": 180}}, "mean_scattering_rates_of_phonons_at_300_K_per_ns": {"0.5 THz": {"by_the_defects": 0.0092, "by_their_mass_alone": 0.0017, "by_their_bonds_alone": 0.0073, "in_the_pure_crystal": 1.7}, "1 THz": {"by_the_defects": 0.17, "by_their_mass_alone": 0.028, "by_their_bonds_alone": 0.13, "in_the_pure_crystal": 8.2}, "1.5 THz": {"by_the_defects": 1.3, "by_their_mass_alone": 0.15, "by_their_bonds_alone": 1.0, "in_the_pure_crystal": 20}, "2 THz": {"by_the_defects": 3.6, "by_their_mass_alone": 0.51, "by_their_bonds_alone": 2.9, "in_the_pure_crystal": 35}, "3 THz": {"by_the_defects": 20, "by_their_mass_alone": 4.9, "by_their_bonds_alone": 17, "in_the_pure_crystal": 120}, "4 THz": {"by_the_defects": 36, "by_their_mass_alone": 17, "by_their_bonds_alone": 26, "in_the_pure_crystal": 170}}}, "lowest_resonance": {"frequency_THz": 4.5}, "the_guest's_neighbours": [{"to": "3 O", "distance_Å": 1.81, "stretching_constant_eV_per_Å2": 10.0}, {"to": "1 O", "distance_Å": 1.82, "stretching_constant_eV_per_Å2": 8.4}, {"to": "1 O", "distance_Å": 2.5, "stretching_constant_eV_per_Å2": -2.7}], "Zn's_neighbours_in_the_pure_crystal": [{"to": "1 O", "distance_Å": 1.98, "stretching_constant_eV_per_Å2": 5.2}, {"to": "3 O", "distance_Å": 2.0, "stretching_constant_eV_per_Å2": 4.9}, {"to": "1 O", "distance_Å": 2.54, "stretching_constant_eV_per_Å2": -0.8}], "principal_stiffnesses_against_moving_that_atom_alone_eV_per_Å2": {"Al": [18.7, 24.3, 24.3], "Zn in the pure crystal": [10.7, 10.7, 10.9]}}, "PBEsol": {"mean_conductivity_at_300_K_without_free_carriers_W_per_m_K": {"pure": 23.3, "1e17 per cm³": 23.3, "1e18 per cm³": 23.3, "1e19 per cm³": 23.1, "1e20 per cm³": 21.3, "1e21 per cm³": 14.8}, "defects_per_cm3_that_lower_it_by": {"a tenth": 1.2e+20, "half": "over 1e21"}, "with_1e20_defects_per_cm3": {"fall_at_300_K_percent": 8.5, "added_thermal_resistivity_at_300_K_m_K_per_kW": 4.0, "conductivity_at_300_K_with_part_of_the_scattering_W_per_m_K": {"the change of mass alone": 22.3, "the change of the bonds alone": 21.8}, "other_conductivities_W_per_m_K": {"across c, at 300 K": {"pure": 26.2, "with_defects": 23.7}, "along c, at 300 K": {"pure": 17.5, "with_defects": 16.5}, "at 200 K": {"pure": 41.0, "with_defects": 35.6}, "at 400 K": {"pure": 16.3, "with_defects": 15.3}, "at 600 K": {"pure": 10.2, "with_defects": 9.78}, "with boundaries that limit free paths to 20 nm, at 300 K": {"pure": 5.48, "with_defects": 5.01}, "with boundaries that limit free paths to 100 nm, at 300 K": {"pure": 9.81, "with_defects": 8.73}, "with boundaries that limit free paths to 1000 nm, at 300 K": {"pure": 16.0, "with_defects": 14.3}}, "below_which_half_of_the_heat_is_carried_by_relaxation_times_at_300_K": {"frequency_THz": {"pure": 1.6}, "free_path_nm": {"pure": 190}}, "mean_scattering_rates_of_phonons_at_300_K_per_ns": {"0.5 THz": {"by_the_defects": 0.012, "by_their_mass_alone": 0.002, "by_their_bonds_alone": 0.0094, "in_the_pure_crystal": 1.9}, "1 THz": {"by_the_defects": 0.21, "by_their_mass_alone": 0.033, "by_their_bonds_alone": 0.17, "in_the_pure_crystal": 8.4}, "1.5 THz": {"by_the_defects": 1.5, "by_their_mass_alone": 0.18, "by_their_bonds_alone": 1.2, "in_the_pure_crystal": 22}, "2 THz": {"by_the_defects": 4.4, "by_their_mass_alone": 0.68, "by_their_bonds_alone": 3.8, "in_the_pure_crystal": 40}, "3 THz": {"by_the_defects": 18, "by_their_mass_alone": 7.5, "by_their_bonds_alone": 15, "in_the_pure_crystal": 120}, "4 THz": {"by_the_defects": 35, "by_their_mass_alone": 19, "by_their_bonds_alone": 27, "in_the_pure_crystal": 190}}}, "lowest_resonance": {"frequency_THz": 4.6}, "the_guest's_neighbours": [{"to": "3 O", "distance_Å": 1.83, "stretching_constant_eV_per_Å2": 9.3}, {"to": "1 O", "distance_Å": 1.84, "stretching_constant_eV_per_Å2": 7.8}, {"to": "1 O", "distance_Å": 2.4, "stretching_constant_eV_per_Å2": -2.5}], "Zn's_neighbours_in_the_pure_crystal": [{"to": "1 O", "distance_Å": 1.97, "stretching_constant_eV_per_Å2": 5.4}, {"to": "3 O", "distance_Å": 2.0, "stretching_constant_eV_per_Å2": 4.7}, {"to": "1 O", "distance_Å": 2.52, "stretching_constant_eV_per_Å2": -0.7}], "principal_stiffnesses_against_moving_that_atom_alone_eV_per_Å2": {"Al": [16.5, 22.4, 22.4], "Zn in the pure crystal": [10.0, 10.0, 10.5]}}}, "agreement": "At 300 K, 1e20 of these defects per cm³ lower the mean conductivity by 9.2% in r²SCAN, 9% in HSE06 and 8.5% in PBEsol. So the methods agree closely on the added resistivity, whose largest value is 1.06 times the smallest. Beside that of the Zn that it replaces, the guest's mean stiffness is 111% higher in r²SCAN, 108% higher in HSE06 and 101% higher in PBEsol. In every method the change of the bonds alone scatters more than that of mass. The lowest resonance is at 4.4 THz in r²SCAN, 4.5 THz in HSE06 and 4.6 THz in PBEsol.", "structure": {"host": {"cell_in_Å": {"r²SCAN": {"a": 3.317, "c": 25.809}, "HSE06": {"a": 3.313, "c": 25.837}, "PBEsol": {"a": 3.317, "c": 25.791}}, "sites_in_r²SCAN": [["Zn", "3a", 0.0, 0.0, -0.0004], ["In", "3a", 0.0, 0.0, 0.2153], ["Ga", "3a", 0.0, 0.0, 0.4313], ["O", "3a", 0.0, 0.0, 0.0973], ["O", "3a", 0.0, 0.0, 0.3548], ["O", "3a", 0.0, 0.0, 0.507], ["O", "3a", 0.0, 0.0, 0.9232]], "starting_structure": "a calculated one from the Materials Project"}, "the_guest's_place_in_r²SCAN_as_fractions_of_the_cell": [0.0, 0.0, 0.0], "nearby_atoms_in_r²SCAN_in_Å_from_the_guest_with_x_along_a_and_y_in_the_plane_of_a_and_b": [["Al", 0.0, 0.0, 0.0], ["O", -1.51, -0.87, 0.48], ["O", 0.0, 1.75, 0.48], ["O", 1.51, -0.87, 0.48], ["O", 0.0, 0.0, -1.82], ["O", 0.0, 0.0, 2.47], ["Ga", -1.65, -0.95, 2.56], ["Ga", 0.0, 1.91, 2.56], ["Ga", 1.65, -0.95, 2.56], ["Zn", 1.66, -2.87, -0.01], ["Zn", 1.66, 2.87, -0.01], ["Zn", -1.66, 2.87, -0.01], ["Zn", 3.32, 0.0, -0.01], ["Zn", -3.32, 0.0, -0.01], ["Zn", -1.66, -2.87, -0.01]]}, "notes": {"on all the methods": ["These values are for this defect alone, spread at random, with no clusters or precipitates. The higher concentrations may be far more than the crystal can dissolve.", "A charged defect comes with free carriers or with other defects that balance its charge, and their own scattering is left out, as is any heat that carriers conduct. For a shallow dopant, the free carriers can scatter more than the dopant does.", "The charge's pull on the ions is included only within the supercell. In 16 tests in r²SCAN, carrying it on to 11 Å by Coulomb's law typically raised the added resistivity by about 10% (from −4 to +21%), so it's probably a little low here, unless other charges screen that pull. The rates at the lowest frequencies typically rose by half, and at most nearly threefold, while some others fell. In 56 more tests it moved the lowest resonance by over 10% in about a tenth, and at most by a factor of two.", "In r²SCAN the defect has less symmetry in the small supercell than in the large one. So where HSE06 and PBEsol split neighbours or stiffnesses that are alike in r²SCAN, that's probably their small supercell's doing.", "Spin–orbit coupling is left out.", "In r²SCAN, the added resistivity at 1e20 per cm³ changes by 0.14% without the finest mesh of wavevectors, by relaxation times, and by 1.4% if the second neighbours' own force constants come from the strain alone.", "The real material's atoms are disordered, which scatters phonons strongly. This ordered model conducts much better, so a defect lowers its conductivity by a larger share.", "The pure crystal's own force constants and scattering rates were calculated once beforehand, in 1,491 core-hours, which the runs below leave out.", "VASP prints its BRMIX warning once in a charged cell's first, rough run, since that starts from neutral atoms' density. That one is harmless."]}, "run_times": ["r²SCAN relaxation in VASP (63 atoms): 682 s on 16 vCPUs (Intel Xeon).", "r²SCAN force constants in VASP, 2 runs (63 atoms): 2,972 to 3,450 s each on 16 vCPUs (AMD EPYC, Intel Xeon).", "the change in the force constants, and the supercell's stability, 4 runs: 1 to 2 s each on 4 vCPUs (AMD EPYC, Intel Xeon).", "r²SCAN relaxation in VASP, 2 runs (175 atoms): 1,028 to 1,570 s each on 32 vCPUs (AMD EPYC).", "r²SCAN force constants in VASP, 4 runs (175 atoms): 1,802 to 5,085 s each on 32 vCPUs (AMD EPYC, Intel Xeon).", "the T-matrix, and the Boltzmann equation in phono3py, 3 runs: 192 to 246 s each on 16 vCPUs (AMD EPYC, Intel Xeon).", "the scattering's phase shifts, for any resonances, 3 runs: 90 to 95 s each on 16 vCPUs (AMD EPYC).", "HSE06 relaxation in VASP (63 atoms): 625 s on 16 vCPUs (Intel Xeon).", "HSE06 force constants in VASP, 5 runs (63 atoms): 1,869 to 2,819 s each on 16 vCPUs (AMD EPYC, Intel Xeon).", "PBEsol relaxation in VASP (63 atoms): 165 s on 16 vCPUs (Intel Xeon).", "PBEsol force constants in VASP (63 atoms): 1,508 s on 16 vCPUs (AMD EPYC)."]}